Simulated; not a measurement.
{"formula": "LiBrF6", "space_group": "C2/m", "property": "band gap", "method": {"name": "HSE06, without phonons or spin–orbit coupling, but for the values that name the coupling", "program": "dft"}, "notes": ["HSE06's band edges were sought on its k-mesh, at points where the ground state's bands lie at or near their edges, and where its own levels pointed to a narrower gap. So a place that symmetry doesn't fix is usually taken from those bands, and is only rough.", "Coordinates of k are in the reciprocal axes of the conventional cell."], "structure": {"cell": {"a": 4.901, "b": 8.411, "c": 4.883, "beta": 104.02}, "sites": [["Li", "2a", 0, 0, 0], ["Br", "2d", 0, 0.5, 0.5], ["F", "4i", 0.2502, 0, 0.735], ["F", "8j", 0.2249, 0.3489, 0.7364]], "relaxed_in": "r²SCAN+rVV10", "starting_structure": "a calculated one from the Alexandria database"}, "values": {"band_gap_eV": 4.74, "gap_type": "indirect", "valence_top_at": "near k = (0.31, 0, 0.33)", "conduction_bottom_at": "near k = (0.42, 0.89, −0.39)", "least_direct_gap_eV": 4.86, "least_direct_gap_at": "near k = (0.5, 0.11, −0.6)", "band_gap_with_spin_orbit_eV": 4.68}, "ground_state": {"method": "r²SCAN+rVV10", "program": "dft", "energy_above_hull_meV_per_atom": 58, "band_gap_eV": 3.81, "magnetic_order": "none"}, "notes_on_the_results": {"notes": ["The gap with spin–orbit coupling is HSE06's, less the 0.06 eV that the coupling takes from the gap in r²SCAN on this structure.", "The remaining notes are on the crystal's structure and ground state.", "An estimate puts this formula's other structure higher. It rests on a stored DFT result in the DFT code's r²SCAN, shifted by a fit to the scale of the DFT code's r²SCAN+rVV10. Only the shift depends on a structure that a learned potential relaxed."], "on_the_method": {"known_error": "In our tests on ten ionic halides to which it gave 4 to 6 eV, HSE06 was 1.1 to 2.6 eV narrower than the measured band gap."}}, "run_times": {"this_property": ["HSE06 single point with band energies (8 atoms, 63 k-points, bands at 8 k-points): 6 s on 16 vCPUs (Intel Xeon).", "r²SCAN single point, 2 runs (8 atoms): 6 s (96 k-points) and 11 s (432 k-points) on 4 vCPUs (Intel Xeon).", "r²SCAN single point with band energies, 3 runs (8 atoms, 96 k-points): from 7 s (bands at 45 k-points) to 11 s (bands at 63 k-points) on 4 vCPUs (Intel Xeon), summing to 27 s.", "r²SCAN+SOC single point with band energies (8 atoms, 96 k-points, with a search for the band edges over many further k-points): 5 s on 16 vCPUs (AMD EPYC).", "Together these used 5.9 vCPU-minutes.", "Of these, the runs added for a study of the band edges with spin–orbit coupling (methods run: r²SCAN, r²SCAN+SOC) used 4.3 vCPU-minutes.", "A calculation may also rest on runs that weren't added for it."]}}